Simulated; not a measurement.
{"material": "amorphous Ti₀.₆Tb₀.₄O₁.₈ on GaN", "family": "amorphous insulators on GaN and silicon carbide", "design": {"channel": "GaN", "host": "Ti", "guest": "Tb", "share": 0.4, "nitrogen": 0}, "what": "one periodic stack of amorphous Ti₀.₆Tb₀.₄O₁.₈ and GaN(0001), with two interfaces", "formula": "Ga120Tb16Ti24H18N120O81", "method": "Quenched from the melt with the learned potential PET-MAD, and partly relaxed in r²SCAN (our DFT code) with the channel's inner planes held. The barriers use this stack's line-up, HSE06 edges for the channel, and dielectric-dependent PBE0 edges for the vibrating glass. The channel is two mirrored halves, whose backs are capped with hydrogen and face each other across a gap.", "check_against_measurements": {"summary": "Barriers for holes were compared with 18 photoemission values from three groups, mostly of simple oxides on GaN. A change of insulator within one group's values was 0.63 eV off, against 1.03 eV for predicting no change, but among the metal oxides alone it was hardly better than predicting no change. Barriers for electrons failed the same check (1.6 eV off, no better than no change), and oxynitrides, the interface's own dipole and the other properties are unchecked.", "properties": {"barrier for holes": {"bar": "missed, with an error in a change of 0.63 eV, where 0.5 was allowed and predicting no change gives 1.03", "least_change_taken_as_resolved": "0.65 eV"}}, "failed": {"barrier for electrons": "an error in a change of 1.63 eV, against a bar of 0.50 and 1.60 for predicting no change"}}, "known_limit": "Against 12 measured cases on GaN and SiC, ten of this method's conduction edges were within about 0.8 eV, as often high as low. MgO's was about 3 eV too low, and that of an oxide of Al and Ti 1.5 eV too high. So a change in the barrier for electrons between insulators was no better than predicting none. Where our DFT code holds a lanthanide's 4f shell in the core, it uses pslibrary's PAW files with an added f projector. That projector was set by agreement with VASP, so a repeat in VASP isn't wholly independent.", "caveats": ["The learned potential treated Tb as Y. DFT has Tb with its 4f shell in the core, so the edges leave out any 4f levels.", "By our own rule, a cell is partly crystallised if its cations' strongest Bragg peak is over half a perfect crystal's. Glassy ones have 0.15 to 0.4 of it, and some lie between.", "The hybrid's gaps of these glasses can miss those of real films by about 2 eV either way. Silica's is 9.9 eV against a measured 8.9 (Afanas'ev and Stesmans, 2000), and MgO's barriers on GaN are 2.3 eV for holes and 0.1 for electrons, against a measured 1.2 and 2.8 (Supardan and colleagues, 2019)."], "against_photoemission": "This very pair wasn't compared. In the check's TiO₂ on GaN, the insulator's conduction edge over the channel's valence edge is 0.53 eV above one group's measured value, and the barrier for holes is 0.34 eV above one group's measured value. This design may miss by another amount.", "quench_ps": 13.8, "partly_crystallised": false, "strongest_bragg_peak_of_the_cations": 0.247, "barriers_ev": {"electrons": 1.117, "holes": 0.875}, "r2scan_gap_at_one_k_point_ev": 2.283, "largest_force_left_ev_angstrom": 0.06, "structure_from_learned_potential": {"lattice_angstrom": [[9.567, 5.524, 0.0], [-9.567, 5.524, 0.0], [0.0, 0.0, 46.145]], "sites_fractional": [["Ga", 0.9991, 0.4971, 0.6069], ["Ga", 0.168, 0.8342, 0.6073], ["Ga", 0.9979, 0.0053, 0.6056], ["Ga", 0.1721, 0.3349, 0.6096], ["Ga", 0.3339, 0.6704, 0.6052], ["Ga", 0.336, 0.1704, 0.6087], ["Ga", 0.5049, 0.5039, 0.6092], ["Ga", 0.668, 0.8383, 0.6089], ["Ga", 0.5037, 0.0058, 0.6059], ["Ga", 0.6679, 0.3368, 0.6083], ["Ga", 0.8376, 0.6739, 0.6095], ["Ga", 0.8336, 0.1706, 0.6043], ["N", 0.1638, 0.6661, 0.5935], ["N", 0.3337, 0.0025, 0.5939], ["N", 0.1692, 0.1682, 0.5942], ["N", 0.3368, 0.5031, 0.5946], ["N", 0.5035, 0.8384, 0.5934], ["N", 0.5021, 0.337, 0.5943], ["N", 0.6706, 0.6729, 0.5948], ["N", 0.831, 0.0012, 0.5925], ["N", 0.6666, 0.1725, 0.5927], ["N", 0.8337, 0.5045, 0.5946], ["N", 0.0033, 0.8387, 0.5944], ["N", 0.0067, 0.3333, 0.5932], ["Ga", 0.1659, 0.6665, 0.5513], ["Ga", 0.333, 0.0007, 0.5517], ["Ga", 0.1676, 0.1674, 0.5519], ["Ga", 0.3339, 0.4996, 0.5521], ["Ga", 0.5015, 0.8343, 0.5513], ["Ga", 0.5004, 0.334, 0.5521], ["Ga", 0.6673, 0.6675, 0.5525], ["Ga", 0.8323, 0.9992, 0.5509], ["Ga", 0.6663, 0.1678, 0.5509], ["Ga", 0.8329, 0.5007, 0.5522], ["Ga", 0.0, 0.8334, 0.5518], ["Ga", 0.002, 0.3336, 0.5514], ["N", 0.0, 0.5, 0.5379], ["N", 0.1667, 0.8333, 0.5379], ["N", 0.0, 0.0, 0.5379], ["N", 0.1667, 0.3333, 0.5379], ["N", 0.3333, 0.6667, 0.5379], ["N", 0.3333, 0.1667, 0.5379], ["N", 0.5, 0.5, 0.5379], ["N", 0.6667, 0.8333, 0.5379], ["N", 0.5, 0.0, 0.5379], ["N", 0.6667, 0.3333, 0.5379], ["N", 0.8333, 0.6667, 0.5379], ["N", 0.8333, 0.1667, 0.5379], ["Ga", 0.0, 0.5, 0.4955], ["Ga", 0.1667, 0.8333, 0.4955], ["Ga", 0.0, 0.0, 0.4955], ["Ga", 0.1667, 0.3333, 0.4955], ["Ga", 0.3333, 0.6667, 0.4955], ["Ga", 0.3333, 0.1667, 0.4955], ["Ga", 0.5, 0.5, 0.4955], ["Ga", 0.6667, 0.8333, 0.4955], ["Ga", 0.5, 0.0, 0.4955], ["Ga", 0.6667, 0.3333, 0.4955], ["Ga", 0.8333, 0.6667, 0.4955], ["Ga", 0.8333, 0.1667, 0.4955], ["N", 0.1667, 0.6667, 0.4816], ["N", 0.3333, 1.0, 0.4816], ["N", 0.1667, 0.1667, 0.4816], ["N", 0.3333, 0.5, 0.4816], ["N", 0.5, 0.8333, 0.4816], ["N", 0.5, 0.3333, 0.4816], ["N", 0.6667, 0.6667, 0.4816], ["N", 0.8333, 1.0, 0.4816], ["N", 0.6667, 0.1667, 0.4816], ["N", 0.8333, 0.5, 0.4816], ["N", 0.0, 0.8333, 0.4816], ["N", 1.0, 0.3333, 0.4816], ["Ga", 0.1667, 0.6667, 0.4392], ["Ga", 0.3333, 1.0, 0.4392], ["Ga", 0.1667, 0.1667, 0.4392], ["Ga", 0.3333, 0.5, 0.4392], ["Ga", 0.5, 0.8333, 0.4392], ["Ga", 0.5, 0.3333, 0.4392], ["Ga", 0.6667, 0.6667, 0.4392], ["Ga", 0.8333, 1.0, 0.4392], ["Ga", 0.6667, 0.1667, 0.4392], ["Ga", 0.8333, 0.5, 0.4392], ["Ga", 0.0, 0.8333, 0.4392], ["Ga", 1.0, 0.3333, 0.4392], ["N", 0.0, 0.5, 0.4253], ["N", 0.1667, 0.8333, 0.4253], ["N", 0.0, 0.0, 0.4253], ["N", 0.1667, 0.3333, 0.4253], ["N", 0.3333, 0.6667, 0.4253], ["N", 0.3333, 0.1667, 0.4253], ["N", 0.5, 0.5, 0.4253], ["N", 0.6667, 0.8333, 0.4253], ["N", 0.5, 0.0, 0.4253], ["N", 0.6667, 0.3333, 0.4253], ["N", 0.8333, 0.6667, 0.4253], ["N", 0.8333, 0.1667, 0.4253], ["Ga", 0.0, 0.5, 0.3829], ["Ga", 0.1667, 0.8333, 0.3829], ["Ga", 0.0, 0.0, 0.3829], ["Ga", 0.1667, 0.3333, 0.3829], ["Ga", 0.3333, 0.6667, 0.3829], ["Ga", 0.3333, 0.1667, 0.3829], ["Ga", 0.5, 0.5, 0.3829], ["Ga", 0.6667, 0.8333, 0.3829], ["Ga", 0.5, 0.0, 0.3829], ["Ga", 0.6667, 0.3333, 0.3829], ["Ga", 0.8333, 0.6667, 0.3829], ["Ga", 0.8333, 0.1667, 0.3829], ["N", 0.1667, 0.6667, 0.369], ["N", 0.3333, 1.0, 0.369], ["N", 0.1667, 0.1667, 0.369], ["N", 0.3333, 0.5, 0.369], ["N", 0.5, 0.8333, 0.369], ["N", 0.5, 0.3333, 0.369], ["N", 0.6667, 0.6667, 0.369], ["N", 0.8333, 1.0, 0.369], ["N", 0.6667, 0.1667, 0.369], ["N", 0.8333, 0.5, 0.369], ["N", 0.0, 0.8333, 0.369], ["N", 1.0, 0.3333, 0.369], ["H", 0.3333, 1.0, 0.3469], ["H", 0.1667, 0.1667, 0.3469], ["H", 0.3333, 0.5, 0.3469], ["H", 0.5, 0.8333, 0.3469], ["H", 0.6667, 0.6667, 0.3469], ["H", 0.6667, 0.1667, 0.3469], ["H", 0.8333, 0.5, 0.3469], ["H", 0.0, 0.8333, 0.3469], ["H", 1.0, 0.3333, 0.3469], ["Ga", 0.9939, 0.4958, 0.0019], ["Ga", 0.1562, 0.8234, 0.9978], ["Ga", 0.9941, 0.997, 0.0005], ["Ga", 0.1661, 0.3334, 0.0006], ["Ga", 0.3276, 0.6626, 0.0001], ["Ga", 0.3292, 0.1641, 0.9983], ["Ga", 0.4964, 0.4992, 0.0003], ["Ga", 0.6606, 0.8303, 0.0031], ["Ga", 0.4953, 0.9978, 0.0012], ["Ga", 0.6595, 0.3312, 0.0], ["Ga", 0.8275, 0.664, 0.9991], ["Ga", 0.8285, 0.1594, 0.999], ["N", 0.1627, 0.6639, 0.014], ["N", 0.3242, 0.9946, 0.0123], ["N", 0.1633, 0.1638, 0.0132], ["N", 0.3322, 0.5005, 0.0148], ["N", 0.4928, 0.8301, 0.0151], ["N", 0.4922, 0.3301, 0.0139], ["N", 0.6634, 0.6637, 0.0144], ["N", 0.8292, 0.9966, 0.0148], ["N", 0.6648, 0.1658, 0.0136], ["N", 0.8256, 0.4973, 0.0142], ["N", 0.9945, 0.83, 0.0134], ["N", 0.9948, 0.3277, 0.0133], ["Ga", 0.1669, 0.6672, 0.0562], ["Ga", 0.3315, 0.9992, 0.0554], ["Ga", 0.1669, 0.1664, 0.0558], ["Ga", 0.3338, 0.5006, 0.0565], ["Ga", 0.4986, 0.8327, 0.0568], ["Ga", 0.4988, 0.3328, 0.0561], ["Ga", 0.6667, 0.6657, 0.0565], ["Ga", 0.8334, 0.0002, 0.0567], ["Ga", 0.6671, 0.1669, 0.056], ["Ga", 0.8318, 0.4998, 0.0562], ["Ga", 0.9994, 0.8326, 0.0558], ["Ga", 0.9993, 0.3322, 0.056], ["N", 0.0, 0.5, 0.0702], ["N", 0.1667, 0.8333, 0.0702], ["N", 0.0, 0.0, 0.0702], ["N", 0.1667, 0.3333, 0.0702], ["N", 0.3333, 0.6667, 0.0702], ["N", 0.3333, 0.1667, 0.0702], ["N", 0.5, 0.5, 0.0702], ["N", 0.6667, 0.8333, 0.0702], ["N", 0.5, 0.0, 0.0702], ["N", 0.6667, 0.3333, 0.0702], ["N", 0.8333, 0.6667, 0.0702], ["N", 0.8333, 0.1667, 0.0702], ["Ga", 0.0, 0.5, 0.1126], ["Ga", 0.1667, 0.8333, 0.1126], ["Ga", 0.0, 0.0, 0.1126], ["Ga", 0.1667, 0.3333, 0.1126], ["Ga", 0.3333, 0.6667, 0.1126], ["Ga", 0.3333, 0.1667, 0.1126], ["Ga", 0.5, 0.5, 0.1126], ["Ga", 0.6667, 0.8333, 0.1126], ["Ga", 0.5, 0.0, 0.1126], ["Ga", 0.6667, 0.3333, 0.1126], ["Ga", 0.8333, 0.6667, 0.1126], ["Ga", 0.8333, 0.1667, 0.1126], ["N", 0.1667, 0.6667, 0.1264], ["N", 0.3333, 1.0, 0.1264], ["N", 0.1667, 0.1667, 0.1264], ["N", 0.3333, 0.5, 0.1264], ["N", 0.5, 0.8333, 0.1264], ["N", 0.5, 0.3333, 0.1264], ["N", 0.6667, 0.6667, 0.1264], ["N", 0.8333, 1.0, 0.1264], ["N", 0.6667, 0.1667, 0.1264], ["N", 0.8333, 0.5, 0.1264], ["N", 0.0, 0.8333, 0.1264], ["N", 1.0, 0.3333, 0.1264], ["Ga", 0.1667, 0.6667, 0.1688], ["Ga", 0.3333, 1.0, 0.1688], ["Ga", 0.1667, 0.1667, 0.1688], ["Ga", 0.3333, 0.5, 0.1688], ["Ga", 0.5, 0.8333, 0.1688], ["Ga", 0.5, 0.3333, 0.1688], ["Ga", 0.6667, 0.6667, 0.1688], ["Ga", 0.8333, 1.0, 0.1688], ["Ga", 0.6667, 0.1667, 0.1688], ["Ga", 0.8333, 0.5, 0.1688], ["Ga", 0.0, 0.8333, 0.1688], ["Ga", 1.0, 0.3333, 0.1688], ["N", 0.0, 0.5, 0.1827], ["N", 0.1667, 0.8333, 0.1827], ["N", 0.0, 0.0, 0.1827], ["N", 0.1667, 0.3333, 0.1827], ["N", 0.3333, 0.6667, 0.1827], ["N", 0.3333, 0.1667, 0.1827], ["N", 0.5, 0.5, 0.1827], ["N", 0.6667, 0.8333, 0.1827], ["N", 0.5, 0.0, 0.1827], ["N", 0.6667, 0.3333, 0.1827], ["N", 0.8333, 0.6667, 0.1827], ["N", 0.8333, 0.1667, 0.1827], ["Ga", 0.0, 0.5, 0.2251], ["Ga", 0.1667, 0.8333, 0.2251], ["Ga", 0.0, 0.0, 0.2251], ["Ga", 0.1667, 0.3333, 0.2251], ["Ga", 0.3333, 0.6667, 0.2251], ["Ga", 0.3333, 0.1667, 0.2251], ["Ga", 0.5, 0.5, 0.2251], ["Ga", 0.6667, 0.8333, 0.2251], ["Ga", 0.5, 0.0, 0.2251], ["Ga", 0.6667, 0.3333, 0.2251], ["Ga", 0.8333, 0.6667, 0.2251], ["Ga", 0.8333, 0.1667, 0.2251], ["N", 0.1667, 0.6667, 0.239], ["N", 0.3333, 1.0, 0.239], ["N", 0.1667, 0.1667, 0.239], ["N", 0.3333, 0.5, 0.239], ["N", 0.5, 0.8333, 0.239], ["N", 0.5, 0.3333, 0.239], ["N", 0.6667, 0.6667, 0.239], ["N", 0.8333, 1.0, 0.239], ["N", 0.6667, 0.1667, 0.239], ["N", 0.8333, 0.5, 0.239], ["N", 0.0, 0.8333, 0.239], ["N", 1.0, 0.3333, 0.239], ["H", 0.3333, 1.0, 0.2611], ["H", 0.1667, 0.1667, 0.2611], ["H", 0.3333, 0.5, 0.2611], ["H", 0.5, 0.8333, 0.2611], ["H", 0.6667, 0.6667, 0.2611], ["H", 0.6667, 0.1667, 0.2611], ["H", 0.8333, 0.5, 0.2611], ["H", 0.0, 0.8333, 0.2611], ["H", 1.0, 0.3333, 0.2611], ["O", 0.1695, 0.5675, 0.8122], ["O", 0.0382, 0.076, 0.9067], ["O", 0.78, 0.0839, 0.7507], ["Ti", 0.9141, 0.2329, 0.7307], ["Tb", 0.8843, 0.883, 0.8721], ["Ti", 0.2639, 0.9991, 0.7887], ["O", 0.614, 0.6263, 0.7996], ["O", 0.4767, 0.3286, 0.7594], ["Ti", 0.3323, 0.8857, 0.7282], ["O", 0.1783, 0.1219, 0.7842], ["O", 0.6295, 0.7432, 0.7508], ["O", 0.9839, 0.7752, 0.904], ["Tb", 0.115, 0.3828, 0.7805], ["Tb", 0.6909, 0.427, 0.8802], ["O", 0.4167, 0.1102, 0.8076], ["O", 0.4408, 0.6833, 0.8326], ["O", 0.6697, 0.3253, 0.6493], ["Ti", 0.534, 0.5638, 0.8368], ["O", 0.635, 0.2181, 0.7581], ["O", 0.3325, 0.1671, 0.9569], ["O", 0.4901, 0.6764, 0.9173], ["O", 0.8278, 0.3491, 0.8651], ["O", 0.5811, 0.4196, 0.8383], ["O", 0.1758, 0.7277, 0.7299], ["Ti", 0.1348, 0.7559, 0.8836], ["O", 0.8008, 0.1514, 0.6435], ["O", 0.9793, 0.5166, 0.9634], ["Tb", 0.1525, 0.9765, 0.9302], ["Tb", 0.035, 0.8841, 0.6729], ["Tb", 0.8479, 0.1821, 0.8427], ["O", 0.3588, 0.1878, 0.6486], ["O", 0.9664, 0.0089, 0.6458], ["O", 0.7024, 0.1762, 0.8081], ["Ti", 0.7305, 0.8109, 0.7881], ["O", 0.2001, 0.3687, 0.9622], ["O", 0.8162, 0.127, 0.9591], ["Ti", 0.2415, 0.5523, 0.8477], ["Ti", 0.347, 0.8539, 0.6649], ["Tb", 0.4797, 0.516, 0.742], ["O", 0.2558, 0.8202, 0.7931], ["O", 0.0752, 0.6038, 0.9089], ["O", 0.9894, 0.0056, 0.9602], ["Ti", 0.4991, 0.8279, 0.9438], ["Ti", 0.782, 0.8027, 0.7244], ["Tb", 0.7086, 0.5325, 0.6777], ["O", 0.071, 0.2367, 0.7418], ["O", 0.7806, 0.8636, 0.9166], ["O", 0.9895, 0.1885, 0.8064], ["O", 0.5608, 0.9473, 0.9118], ["O", 0.162, 0.115, 0.6938], ["O", 0.2091, 0.3279, 0.6483], ["O", 0.8134, 0.6627, 0.9581], ["O", 0.0945, 0.8967, 0.8093], ["Ti", 0.2896, 0.2821, 0.6771], ["Ti", 0.8398, 0.3302, 0.6693], ["O", 0.336, 0.6665, 0.9593], ["O", 0.9636, 0.3963, 0.7495], ["Ti", 0.8935, 0.0436, 0.9325], ["O", 0.8709, 0.4694, 0.6935], ["O", 0.2514, 0.9294, 0.8943], ["O", 0.7524, 0.9798, 0.863], ["O", 0.1775, 0.8335, 0.6481], ["Ti", 0.9627, 0.395, 0.8967], ["Ti", 0.0775, 0.7143, 0.8104], ["O", 0.6369, 0.6616, 0.701], ["Tb", 0.5444, 0.8099, 0.8759], ["Ti", 0.495, 0.1629, 0.6739], ["Ti", 0.6448, 0.0623, 0.7749], ["Tb", 0.4607, 0.6417, 0.6752], ["O", 0.1706, 0.4381, 0.9088], ["O", 0.4695, 0.9224, 0.7562], ["O", 0.8517, 0.9558, 0.7011], ["O", 0.8597, 0.8887, 0.8186], ["O", 0.5351, 0.2537, 0.9075], ["O", 0.8959, 0.2151, 0.6913], ["Ti", 0.665, 0.6719, 0.9364], ["Ti", 0.0356, 0.0472, 0.8133], ["O", 0.3251, 0.533, 0.767], ["O", 0.6382, 0.8132, 0.9632], ["O", 0.8879, 0.2118, 0.9072], ["O", 0.0712, 0.379, 0.8591], ["O", 0.8618, 0.697, 0.6491], ["Tb", 0.0953, 0.0544, 0.7401], ["O", 0.1118, 0.7991, 0.9582], ["O", 0.6738, 0.8643, 0.6497], ["O", 0.0303, 0.6963, 0.8492], ["O", 0.9233, 0.7606, 0.712], ["O", 0.4037, 0.7987, 0.6971], ["O", 0.6319, 0.1997, 0.6992], ["O", 0.3454, 0.7049, 0.6444], ["O", 0.0752, 0.0848, 0.8507], ["Tb", 0.9488, 0.5867, 0.7371], ["O", 0.9694, 0.4405, 0.6444], ["O", 0.2784, 0.7009, 0.87], ["O", 0.5307, 0.5218, 0.6484], ["O", 0.5076, 0.5044, 0.9595], ["O", 0.6503, 0.5459, 0.9121], ["Tb", 0.3974, 0.7333, 0.7887], ["O", 0.8306, 0.4279, 0.9166], ["Ti", 0.8266, 0.0234, 0.6647], ["Ti", 0.4796, 0.3239, 0.9376], ["Tb", 0.5912, 0.3033, 0.7999], ["O", 0.6557, 0.6844, 0.8622], ["O", 0.7025, 0.487, 0.7297], ["Tb", 0.1869, 0.2782, 0.8813], ["O", 0.2627, 0.9962, 0.7472], ["O", 0.6216, 0.3097, 0.9608], ["O", 0.6313, 0.9008, 0.7954], ["O", 0.9462, 0.615, 0.7848], ["O", 0.347, 0.4453, 0.7006], ["O", 0.5032, 0.9851, 0.9617], ["O", 0.3451, 0.9917, 0.6924], ["Tb", 0.6678, 0.1717, 0.9317], ["Ti", 0.9623, 0.6239, 0.9377], ["O", 0.4876, 0.0117, 0.6465], ["Ti", 0.5812, 0.3022, 0.731], ["Ti", 0.3072, 0.4886, 0.9352], ["O", 0.4732, 0.2985, 0.6962], ["O", 0.338, 0.4434, 0.8503], ["O", 0.3543, 0.3591, 0.9151], ["O", 0.8873, 0.8868, 0.7597]]}, "structure_after_r2scan": {"lattice_angstrom": [[9.567, 5.524, 0.0], [-9.567, 5.524, 0.0], [0.0, 0.0, 46.145]], "sites_fractional": [["Ga", 0.0002, 0.4959, 0.6074], ["Ga", 0.1698, 0.8336, 0.6075], ["Ga", 1.0, 0.0052, 0.6056], ["Ga", 0.174, 0.3347, 0.61], ["Ga", 0.335, 0.6696, 0.6056], ["Ga", 0.3382, 0.1701, 0.6089], ["Ga", 0.5068, 0.5028, 0.6094], ["Ga", 0.6694, 0.8376, 0.609], ["Ga", 0.5047, 0.0047, 0.606], ["Ga", 0.6691, 0.3353, 0.6086], ["Ga", 0.839, 0.6729, 0.6097], ["Ga", 0.8348, 0.1691, 0.6046], ["N", 0.1649, 0.6652, 0.5938], ["N", 0.3352, 0.002, 0.594], ["N", 0.1714, 0.1683, 0.5944], ["N", 0.3386, 0.5027, 0.5948], ["N", 0.5047, 0.8377, 0.5935], ["N", 0.504, 0.3362, 0.5944], ["N", 0.6721, 0.6725, 0.595], ["N", 0.8324, 0.0004, 0.5926], ["N", 0.6682, 0.1715, 0.5929], ["N", 0.835, 0.5033, 0.5949], ["N", 0.0049, 0.8382, 0.5945], ["N", 0.0077, 0.3325, 0.5935], ["Ga", 0.1659, 0.6663, 0.5515], ["Ga", 0.3332, 0.0007, 0.5518], ["Ga", 0.168, 0.1676, 0.552], ["Ga", 0.3341, 0.4995, 0.5523], ["Ga", 0.5016, 0.8343, 0.5515], ["Ga", 0.5007, 0.3339, 0.5522], ["Ga", 0.6674, 0.6675, 0.5526], ["Ga", 0.8324, 0.9992, 0.551], ["Ga", 0.6664, 0.1678, 0.5511], ["Ga", 0.833, 0.5005, 0.5523], ["Ga", 0.0003, 0.8334, 0.552], ["Ga", 0.0022, 0.3336, 0.5516], ["N", 0.0, 0.5, 0.5379], ["N", 0.1667, 0.8333, 0.5379], ["N", 0.0, 0.0, 0.5379], ["N", 0.1667, 0.3333, 0.5379], ["N", 0.3333, 0.6667, 0.5379], ["N", 0.3333, 0.1667, 0.5379], ["N", 0.5, 0.5, 0.5379], ["N", 0.6667, 0.8333, 0.5379], ["N", 0.5, 0.0, 0.5379], ["N", 0.6667, 0.3333, 0.5379], ["N", 0.8333, 0.6667, 0.5379], ["N", 0.8333, 0.1667, 0.5379], ["Ga", 0.0, 0.5, 0.4955], ["Ga", 0.1667, 0.8333, 0.4955], ["Ga", 0.0, 0.0, 0.4955], ["Ga", 0.1667, 0.3333, 0.4955], ["Ga", 0.3333, 0.6667, 0.4955], ["Ga", 0.3333, 0.1667, 0.4955], ["Ga", 0.5, 0.5, 0.4955], ["Ga", 0.6667, 0.8333, 0.4955], ["Ga", 0.5, 0.0, 0.4955], ["Ga", 0.6667, 0.3333, 0.4955], ["Ga", 0.8333, 0.6667, 0.4955], ["Ga", 0.8333, 0.1667, 0.4955], ["N", 0.1667, 0.6667, 0.4816], ["N", 0.3333, 1.0, 0.4816], ["N", 0.1667, 0.1667, 0.4816], ["N", 0.3333, 0.5, 0.4816], ["N", 0.5, 0.8333, 0.4816], ["N", 0.5, 0.3333, 0.4816], ["N", 0.6667, 0.6667, 0.4816], ["N", 0.8333, 1.0, 0.4816], ["N", 0.6667, 0.1667, 0.4816], ["N", 0.8333, 0.5, 0.4816], ["N", 0.0, 0.8333, 0.4816], ["N", 1.0, 0.3333, 0.4816], ["Ga", 0.1667, 0.6667, 0.4392], ["Ga", 0.3333, 1.0, 0.4392], ["Ga", 0.1667, 0.1667, 0.4392], ["Ga", 0.3333, 0.5, 0.4392], ["Ga", 0.5, 0.8333, 0.4392], ["Ga", 0.5, 0.3333, 0.4392], ["Ga", 0.6667, 0.6667, 0.4392], ["Ga", 0.8333, 1.0, 0.4392], ["Ga", 0.6667, 0.1667, 0.4392], ["Ga", 0.8333, 0.5, 0.4392], ["Ga", 0.0, 0.8333, 0.4392], ["Ga", 1.0, 0.3333, 0.4392], ["N", 0.0, 0.5, 0.4253], ["N", 0.1667, 0.8333, 0.4253], ["N", 0.0, 0.0, 0.4253], ["N", 0.1667, 0.3333, 0.4253], ["N", 0.3333, 0.6667, 0.4253], ["N", 0.3333, 0.1667, 0.4253], ["N", 0.5, 0.5, 0.4253], ["N", 0.6667, 0.8333, 0.4253], ["N", 0.5, 0.0, 0.4253], ["N", 0.6667, 0.3333, 0.4253], ["N", 0.8333, 0.6667, 0.4253], ["N", 0.8333, 0.1667, 0.4253], ["Ga", 0.0, 0.5, 0.3829], ["Ga", 0.1667, 0.8333, 0.3829], ["Ga", 0.0, 0.0, 0.3829], ["Ga", 0.1667, 0.3333, 0.3829], ["Ga", 0.3333, 0.6667, 0.3829], ["Ga", 0.3333, 0.1667, 0.3829], ["Ga", 0.5, 0.5, 0.3829], ["Ga", 0.6667, 0.8333, 0.3829], ["Ga", 0.5, 0.0, 0.3829], ["Ga", 0.6667, 0.3333, 0.3829], ["Ga", 0.8333, 0.6667, 0.3829], ["Ga", 0.8333, 0.1667, 0.3829], ["N", 0.1667, 0.6667, 0.369], ["N", 0.3333, 1.0, 0.369], ["N", 0.1667, 0.1667, 0.369], ["N", 0.3333, 0.5, 0.369], ["N", 0.5, 0.8333, 0.369], ["N", 0.5, 0.3333, 0.369], ["N", 0.6667, 0.6667, 0.369], ["N", 0.8333, 1.0, 0.369], ["N", 0.6667, 0.1667, 0.369], ["N", 0.8333, 0.5, 0.369], ["N", 0.0, 0.8333, 0.369], ["N", 1.0, 0.3333, 0.369], ["H", 0.3333, 1.0, 0.3469], ["H", 0.1667, 0.1667, 0.3469], ["H", 0.3333, 0.5, 0.3469], ["H", 0.5, 0.8333, 0.3469], ["H", 0.6667, 0.6667, 0.3469], ["H", 0.6667, 0.1667, 0.3469], ["H", 0.8333, 0.5, 0.3469], ["H", 0.0, 0.8333, 0.3469], ["H", 1.0, 0.3333, 0.3469], ["Ga", 0.9948, 0.4969, 0.0016], ["Ga", 0.1597, 0.8263, 0.9992], ["Ga", 0.9964, 0.998, 0.0002], ["Ga", 0.1675, 0.3337, 0.0009], ["Ga", 0.3293, 0.6626, 0.0002], ["Ga", 0.3321, 0.1664, 0.9982], ["Ga", 0.498, 0.4995, 0.0007], ["Ga", 0.6626, 0.8301, 0.0031], ["Ga", 0.4973, 0.9974, 0.0013], ["Ga", 0.6611, 0.331, 0.0001], ["Ga", 0.8292, 0.6644, 0.9995], ["Ga", 0.8305, 0.1591, 0.9987], ["N", 0.1646, 0.6645, 0.014], ["N", 0.3275, 0.9966, 0.0125], ["N", 0.1652, 0.1644, 0.0134], ["N", 0.3335, 0.5008, 0.0149], ["N", 0.4948, 0.8297, 0.0151], ["N", 0.4947, 0.3309, 0.0141], ["N", 0.6652, 0.664, 0.0147], ["N", 0.8311, 0.9967, 0.0146], ["N", 0.6667, 0.1655, 0.0135], ["N", 0.8267, 0.4975, 0.0143], ["N", 0.9963, 0.831, 0.0136], ["N", 0.996, 0.3287, 0.0131], ["Ga", 0.1671, 0.6671, 0.0562], ["Ga", 0.3321, 0.9997, 0.0555], ["Ga", 0.1671, 0.1664, 0.0558], ["Ga", 0.3339, 0.5007, 0.0566], ["Ga", 0.4988, 0.8326, 0.0568], ["Ga", 0.499, 0.3328, 0.0561], ["Ga", 0.6668, 0.6658, 0.0566], ["Ga", 0.8336, 0.0002, 0.0566], ["Ga", 0.6674, 0.167, 0.0559], ["Ga", 0.8318, 0.4998, 0.0562], ["Ga", 0.9994, 0.8329, 0.0559], ["Ga", 0.9992, 0.3323, 0.0558], ["N", 0.0, 0.5, 0.0702], ["N", 0.1667, 0.8333, 0.0702], ["N", 0.0, 0.0, 0.0702], ["N", 0.1667, 0.3333, 0.0702], ["N", 0.3333, 0.6667, 0.0702], ["N", 0.3333, 0.1667, 0.0702], ["N", 0.5, 0.5, 0.0702], ["N", 0.6667, 0.8333, 0.0702], ["N", 0.5, 0.0, 0.0702], ["N", 0.6667, 0.3333, 0.0702], ["N", 0.8333, 0.6667, 0.0702], ["N", 0.8333, 0.1667, 0.0702], ["Ga", 0.0, 0.5, 0.1126], ["Ga", 0.1667, 0.8333, 0.1126], ["Ga", 0.0, 0.0, 0.1126], ["Ga", 0.1667, 0.3333, 0.1126], ["Ga", 0.3333, 0.6667, 0.1126], ["Ga", 0.3333, 0.1667, 0.1126], ["Ga", 0.5, 0.5, 0.1126], ["Ga", 0.6667, 0.8333, 0.1126], ["Ga", 0.5, 0.0, 0.1126], ["Ga", 0.6667, 0.3333, 0.1126], ["Ga", 0.8333, 0.6667, 0.1126], ["Ga", 0.8333, 0.1667, 0.1126], ["N", 0.1667, 0.6667, 0.1264], ["N", 0.3333, 1.0, 0.1264], ["N", 0.1667, 0.1667, 0.1264], ["N", 0.3333, 0.5, 0.1264], ["N", 0.5, 0.8333, 0.1264], ["N", 0.5, 0.3333, 0.1264], ["N", 0.6667, 0.6667, 0.1264], ["N", 0.8333, 1.0, 0.1264], ["N", 0.6667, 0.1667, 0.1264], ["N", 0.8333, 0.5, 0.1264], ["N", 0.0, 0.8333, 0.1264], ["N", 1.0, 0.3333, 0.1264], ["Ga", 0.1667, 0.6667, 0.1688], ["Ga", 0.3333, 1.0, 0.1688], ["Ga", 0.1667, 0.1667, 0.1688], ["Ga", 0.3333, 0.5, 0.1688], ["Ga", 0.5, 0.8333, 0.1688], ["Ga", 0.5, 0.3333, 0.1688], ["Ga", 0.6667, 0.6667, 0.1688], ["Ga", 0.8333, 1.0, 0.1688], ["Ga", 0.6667, 0.1667, 0.1688], ["Ga", 0.8333, 0.5, 0.1688], ["Ga", 0.0, 0.8333, 0.1688], ["Ga", 1.0, 0.3333, 0.1688], ["N", 0.0, 0.5, 0.1827], ["N", 0.1667, 0.8333, 0.1827], ["N", 0.0, 0.0, 0.1827], ["N", 0.1667, 0.3333, 0.1827], ["N", 0.3333, 0.6667, 0.1827], ["N", 0.3333, 0.1667, 0.1827], ["N", 0.5, 0.5, 0.1827], ["N", 0.6667, 0.8333, 0.1827], ["N", 0.5, 0.0, 0.1827], ["N", 0.6667, 0.3333, 0.1827], ["N", 0.8333, 0.6667, 0.1827], ["N", 0.8333, 0.1667, 0.1827], ["Ga", 0.0, 0.5, 0.2251], ["Ga", 0.1667, 0.8333, 0.2251], ["Ga", 0.0, 0.0, 0.2251], ["Ga", 0.1667, 0.3333, 0.2251], ["Ga", 0.3333, 0.6667, 0.2251], ["Ga", 0.3333, 0.1667, 0.2251], ["Ga", 0.5, 0.5, 0.2251], ["Ga", 0.6667, 0.8333, 0.2251], ["Ga", 0.5, 0.0, 0.2251], ["Ga", 0.6667, 0.3333, 0.2251], ["Ga", 0.8333, 0.6667, 0.2251], ["Ga", 0.8333, 0.1667, 0.2251], ["N", 0.1667, 0.6667, 0.239], ["N", 0.3333, 1.0, 0.239], ["N", 0.1667, 0.1667, 0.239], ["N", 0.3333, 0.5, 0.239], ["N", 0.5, 0.8333, 0.239], ["N", 0.5, 0.3333, 0.239], ["N", 0.6667, 0.6667, 0.239], ["N", 0.8333, 1.0, 0.239], ["N", 0.6667, 0.1667, 0.239], ["N", 0.8333, 0.5, 0.239], ["N", 0.0, 0.8333, 0.239], ["N", 1.0, 0.3333, 0.239], ["H", 0.3333, 1.0, 0.2611], ["H", 0.1667, 0.1667, 0.2611], ["H", 0.3333, 0.5, 0.2611], ["H", 0.5, 0.8333, 0.2611], ["H", 0.6667, 0.6667, 0.2611], ["H", 0.6667, 0.1667, 0.2611], ["H", 0.8333, 0.5, 0.2611], ["H", 0.0, 0.8333, 0.2611], ["H", 1.0, 0.3333, 0.2611], ["O", 0.1807, 0.5668, 0.8123], ["O", 0.0433, 0.0691, 0.9063], ["O", 0.7966, 0.0817, 0.7507], ["Ti", 0.9267, 0.2333, 0.7308], ["Tb", 0.8965, 0.8785, 0.8719], ["Ti", 0.2768, 0.998, 0.7892], ["O", 0.6261, 0.6247, 0.8008], ["O", 0.4855, 0.3199, 0.7598], ["Ti", 0.3436, 0.884, 0.7284], ["O", 0.1896, 0.1203, 0.7845], ["O", 0.6407, 0.737, 0.7515], ["O", 0.9912, 0.7767, 0.9055], ["Tb", 0.1263, 0.3783, 0.7812], ["Tb", 0.6987, 0.4237, 0.8805], ["O", 0.4266, 0.1093, 0.8091], ["O", 0.4514, 0.6814, 0.8337], ["O", 0.6734, 0.3218, 0.6496], ["Ti", 0.5431, 0.5577, 0.8373], ["O", 0.6509, 0.2165, 0.7577], ["O", 0.3394, 0.1708, 0.9575], ["O", 0.4968, 0.6696, 0.9178], ["O", 0.8375, 0.3471, 0.8646], ["O", 0.589, 0.4144, 0.8387], ["O", 0.1868, 0.7261, 0.7318], ["Ti", 0.1426, 0.7506, 0.8838], ["O", 0.8039, 0.1487, 0.6438], ["O", 0.9804, 0.5245, 0.9635], ["Tb", 0.1678, 0.9882, 0.9301], ["Tb", 0.0369, 0.8832, 0.673], ["Tb", 0.8567, 0.1773, 0.8427], ["O", 0.3635, 0.1871, 0.6487], ["O", 0.9703, 0.0091, 0.6458], ["O", 0.7109, 0.1698, 0.8079], ["Ti", 0.7429, 0.8069, 0.7884], ["O", 0.2009, 0.3653, 0.9626], ["O", 0.8187, 0.1221, 0.959], ["Ti", 0.2499, 0.5483, 0.8478], ["Ti", 0.3502, 0.8531, 0.665], ["Tb", 0.4908, 0.5096, 0.7415], ["O", 0.2708, 0.821, 0.7947], ["O", 0.0664, 0.5975, 0.9091], ["O", 0.9948, 0.006, 0.9599], ["Ti", 0.5007, 0.8239, 0.9438], ["Ti", 0.7904, 0.7986, 0.7245], ["Tb", 0.713, 0.5275, 0.6779], ["O", 0.0829, 0.2358, 0.7417], ["O", 0.7829, 0.8565, 0.9165], ["O", 0.9971, 0.1813, 0.8065], ["O", 0.5632, 0.9407, 0.9119], ["O", 0.1705, 0.1162, 0.6938], ["O", 0.2124, 0.329, 0.6486], ["O", 0.8201, 0.6685, 0.9588], ["O", 0.1056, 0.8939, 0.8091], ["Ti", 0.2962, 0.2823, 0.6768], ["Ti", 0.8431, 0.3243, 0.6693], ["O", 0.3384, 0.6634, 0.9595], ["O", 0.976, 0.3944, 0.7506], ["Ti", 0.8971, 0.0404, 0.9317], ["O", 0.8711, 0.4568, 0.6951], ["O", 0.2584, 0.9235, 0.8952], ["O", 0.7623, 0.9739, 0.8634], ["O", 0.1811, 0.8339, 0.6482], ["Ti", 0.9634, 0.3863, 0.8975], ["Ti", 0.0893, 0.713, 0.8109], ["O", 0.6422, 0.6586, 0.7013], ["Tb", 0.5564, 0.8045, 0.8762], ["Ti", 0.4993, 0.1606, 0.6741], ["Ti", 0.6582, 0.0586, 0.7744], ["Tb", 0.4649, 0.639, 0.6753], ["O", 0.1709, 0.4347, 0.9094], ["O", 0.4823, 0.9205, 0.7563], ["O", 0.8618, 0.9505, 0.7005], ["O", 0.8704, 0.8825, 0.8192], ["O", 0.5373, 0.2495, 0.9071], ["O", 0.901, 0.2099, 0.6914], ["Ti", 0.6654, 0.6686, 0.9362], ["Ti", 0.0455, 0.0427, 0.8133], ["O", 0.3396, 0.5267, 0.7685], ["O", 0.6398, 0.8086, 0.9634], ["O", 0.8944, 0.1993, 0.9065], ["O", 0.0826, 0.3749, 0.8583], ["O", 0.8642, 0.6943, 0.6493], ["Tb", 0.1065, 0.0511, 0.7403], ["O", 0.1212, 0.8072, 0.959], ["O", 0.6775, 0.8609, 0.6501], ["O", 0.0377, 0.6986, 0.8495], ["O", 0.9291, 0.7539, 0.7119], ["O", 0.4108, 0.7994, 0.6972], ["O", 0.6351, 0.1916, 0.6991], ["O", 0.3473, 0.7029, 0.6448], ["O", 0.0861, 0.0799, 0.8507], ["Tb", 0.9575, 0.5826, 0.7375], ["O", 0.9732, 0.4417, 0.6452], ["O", 0.28, 0.6924, 0.8711], ["O", 0.5329, 0.5156, 0.6487], ["O", 0.5096, 0.5052, 0.9603], ["O", 0.6492, 0.5263, 0.9156], ["Tb", 0.4095, 0.7298, 0.789], ["O", 0.8256, 0.3972, 0.917], ["Ti", 0.8299, 0.0204, 0.665], ["Ti", 0.4925, 0.3297, 0.937], ["Tb", 0.604, 0.3, 0.8001], ["O", 0.6649, 0.6732, 0.8638], ["O", 0.7083, 0.4851, 0.7308], ["Tb", 0.1907, 0.2741, 0.8812], ["O", 0.2777, 0.9968, 0.7478], ["O", 0.6245, 0.3074, 0.961], ["O", 0.6454, 0.8984, 0.7954], ["O", 0.9574, 0.6133, 0.7854], ["O", 0.3534, 0.4425, 0.7009], ["O", 0.5058, 0.9797, 0.962], ["O", 0.3491, 0.9892, 0.6927], ["Tb", 0.6707, 0.166, 0.9312], ["Ti", 0.9772, 0.6462, 0.9394], ["O", 0.4909, 0.0099, 0.6466], ["Ti", 0.5911, 0.2981, 0.7314], ["Ti", 0.3086, 0.4831, 0.9355], ["O", 0.4822, 0.2981, 0.6966], ["O", 0.3483, 0.441, 0.8509], ["O", 0.3546, 0.3548, 0.9158], ["O", 0.8985, 0.8835, 0.7595]]}, "definitions": "The barrier for holes is the channel's valence edge less the insulator's, and that for electrons is the insulator's conduction edge less the channel's. By our own rule, the glass's valence edge passes over one filled level for every 20 anions, which in oxides usually puts it 0.2 to 0.7 eV under the highest, and with nitrogen can put it further. Its conduction edge passes over up to as many empty levels that are spread over fewer than ten atoms.", "run_times": ["r²SCAN and HSE06 on the channel's crystal in our DFT code (4 atoms): 11 s on 16 vCPUs (Intel Xeon).", "melt, quench and vibrations of the glass with PET-MAD, 6 runs (98 atoms): 2,085 to 2,365 s each on 4 vCPUs (AMD EPYC).", "r²SCAN relaxation of the glass in our DFT code, 6 runs (98 atoms): 110 to 521 s each on 16 vCPUs (AMD EPYC, Intel Xeon).", "levels of the glass in our DFT code, once with HSE06 and twice with dielectric-dependent PBE0, 6 runs (98 atoms): 219 to 518 s each on 16 vCPUs (AMD EPYC, Intel Xeon).", "melt and quench of the insulator on the channel with PET-MAD, 10 runs (289 atoms): 885 to 2,117 s each on 16 vCPUs (AMD EPYC, Intel Xeon).", "r²SCAN relaxation of the stack in our DFT code, 10 runs (379 atoms): 590 to 1,278 s each on 16 vCPUs (AMD EPYC, Intel Xeon)."]}